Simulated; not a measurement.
{"material": "CoGa₃ on InAs(110)", "family": "metallic compounds on III–V and II–VI semiconductors", "design": {"semiconductor": "InAs", "face": "(110)", "contact": "CoGa3"}, "name": "CoGa₃ on InAs(110)", "semiconductor": "InAs", "semiconductor_face": "(110)", "contact": "CoGa3", "contact_structure": "relaxed from COD 1536084", "contact_space_group": "P4_2/mnm", "spin": "none, so any magnetic order is left out", "terminating_element": null, "segregated_element": null, "method": "Periodic cells of alternating semiconductor and contact, each with two interfaces and its own orientation of the contact, which takes the strain. The learned potential PET-MAD chose each cell's endings and arrangement. Our DFT code then relaxed all but the semiconductor's middle in r²SCAN (PAW, 480 eV). A barrier joins r²SCAN's Fermi level to the bulk's HSE06 band edges through the electrostatic potential in that middle, with spin–orbit coupling in the valence edge. It and the interface energy are means of the cell's two interfaces. The interface energy is against the bulk semiconductor and the strained contact, whose strain energy is the learned potential's, at the chemical potentials given, which are in the middle of any range that is left free, and against the pure element for any added atoms. That with no reservoir has each cell at the potentials that favour it least, of those that the two crystals allow. A relaxation has settled once its forces are under 0.12 eV/Å and the next step promises under 0.03 eV, or once they are under 0.35 eV/Å and two steps have gained under 0.03 eV.", "check_against_measurements": {"summary": "This method failed its comparison with measurements on such contacts. Against 47 published barriers of cleanly laid contacts on III–V crystals, nearly all pure metals and two on an antimony-covered face, it was 0.30 eV off (root mean square), and 0.19 eV too low on average. The difference between two contacts on one crystal was 0.22 eV off, which is worse than the 0.17 eV of predicting none, though the difference between two semiconductors under one metal did beat that. These compounds, the ordered alloys and interface energies are unchecked. So these values are this method's, and aren't known to be a real contact's.", "properties": {}}, "notes": ["arsenic's chemical potential is against its layers as r²SCAN relaxed them, which lie much further apart than in grey arsenic", "every interface is clean and at 0 K; the search lets the outer 3 to 4 Å of each crystal mix, which for a reactive metal can take up most or all of the contact, as that may be only 11 Å thick", "the search is short and can miss the lowest arrangement, and the barriers have no image lowering or band bending", "the k-mesh is shifted to leave out the zone's centre, so states at a band's very edge aren't sampled; a negative barrier means that the Fermi level lies in the band, and its size is rough", "VASP supplied the band edges' small steps from the k-mesh to the true extrema, and the spin–orbit shift"], "caution": "Some of these results are doubtful; see the notes after them.", "electron_barrier_eV": -0.37, "hole_barrier_eV": 0.62, "hse06_band_gap_eV": 0.25, "interface_energy_J_per_m2": 0.79, "interface_energy_with_no_reservoir_J_per_m2": 0.89, "values_are": "means over the cells", "cells_without_a_result": 0, "barrier_standard_error_eV": 0.07, "barrier_standard_error_is": "from the 0.14 eV by which such a contact's cells usually scatter", "chemical_potentials_against_the_elements_eV": {"In": -0.39, "As": -0.39, "Co": -0.39, "Ga": -0.13}, "cells": [{"contact_face": "(101)", "contact_strains_percent": [-1.2, -2.9], "area_angstrom2": 52.8, "formula": "As28Co12Ga34In26", "electron_barrier_eV": -0.2, "hole_barrier_eV": 0.45, "interface_energy_J_per_m2": 0.57, "k_mesh": [4, 4, 1], "largest_force_eV_per_angstrom": 0.047, "relaxation_settled": true, "thickest_mixed_layer_angstrom": 0.0, "contact_atoms": 46, "contact_atoms_over_3.6_angstrom_from_the_semiconductors": 28, "structure_from_the_learned_potential": {"lattice_angstrom": [[0.0, 6.108, 0.0], [-8.638, 0.0, 0.0], [1.755, -3.051, 42.11]], "species": ["Co", "Co", "Ga", "Ga", "Ga", "Ga", "Ga", "Ga", "Co", "Co", "Ga", "Ga", "As", "In", "As", "As", "In", "As", "In", "As", "In", "In", "As", "In", "As", "In", "As", "In", "As", "In", "As", "In", "As", "In", "As", "In", "As", "In", "As", "In", "As", "In", "As", "In", "As", "In", "As", "In", "As", "As", "In", "In", "As", "In", "As", "As", "In", "As", "In", "In", "As", "In", "As", "As", "In", "As", "Ga", "Ga", "Co", "Co", "Ga", "Ga", "Ga", "Ga", "Ga", "Ga", "Co", "Co", "Ga", "Ga", "Ga", "Ga", "Ga", "Ga", "Co", "Co", "Ga", "Ga", "Ga", "Ga", "Ga", "Ga", "Co", "Co", "Ga", "Ga", "Ga", "Ga", "Ga", "Ga"], "cartesian_positions_angstrom": [[-1.681, 1.76, -16.225], [-5.962, 2.943, -16.155], [-7.894, 1.717, -15.746], [-1.203, 3.943, -15.726], [-3.626, 2.945, -15.544], [-5.369, 0.922, -15.157], [-7.04, 4.99, -15.296], [-2.789, 5.997, -15.003], [-0.459, 5.97, -14.969], [-4.762, 4.859, -14.72], [-1.254, 1.957, -13.82], [-6.148, 3.274, -13.558], [-8.636, 4.201, -13.387], [-4.446, 5.715, -12.278], [-6.33, 1.518, -11.836], [-2.343, 1.366, -11.757], [0.005, 0.144, -11.668], [-4.313, 4.627, -9.818], [-2.173, 3.097, -9.735], [-8.587, 4.553, -9.634], [-6.405, 3.045, -9.661], [-4.303, 6.102, -7.586], [-2.16, 1.546, -7.58], [-0.012, 6.121, -7.524], [-6.468, 1.502, -7.539], [-2.16, 3.054, -5.399], [-4.319, 4.581, -5.399], [-6.478, 3.054, -5.399], [0.0, 4.581, -5.399], [0.0, 0.0, -3.239], [-2.16, 1.527, -3.239], [-4.319, 0.0, -3.239], [-6.478, 1.527, -3.239], [-6.478, 3.054, -1.08], [0.0, 4.581, -1.08], [-2.16, 3.054, -1.08], [-4.319, 4.581, -1.08], [-4.319, 0.0, 1.08], [-6.478, 1.527, 1.08], [0.0, 0.0, 1.08], [-2.16, 1.527, 1.08], [-2.16, 3.054, 3.239], [-4.319, 4.581, 3.239], [-6.478, 3.054, 3.239], [0.0, 4.581, 3.239], [0.0, 0.0, 5.399], [-2.16, 1.527, 5.399], [-4.319, 0.0, 5.399], [-6.478, 1.527, 5.399], [-4.319, 4.554, 7.524], [-6.502, 3.062, 7.547], [-2.146, 3.049, 7.556], [-8.648, 4.601, 7.593], [-4.313, 6.103, 9.648], [-6.483, 1.504, 9.686], [-2.168, 1.54, 9.734], [-0.017, 0.011, 9.776], [-4.368, 4.556, 11.78], [-6.544, 3.042, 11.813], [-2.151, 3.099, 11.882], [-8.64, 4.618, 11.985], [-4.313, 0.143, 13.814], [-1.967, 1.373, 13.91], [-6.61, 1.519, 13.991], [-8.502, 5.722, 14.436], [-4.308, 4.2, 15.532], [-6.806, 3.272, 15.707], [-3.051, 1.956, 15.974], [-8.187, 4.859, 16.873], [-3.852, 5.972, 17.123], [-1.525, 5.994, 17.153], [-5.907, 4.982, 17.436], [-7.578, 0.921, 17.313], [-0.686, 2.946, 17.7], [-3.114, 3.943, 17.879], [-5.054, 1.722, 17.895], [-6.984, 2.943, 18.309], [-2.628, 1.762, 18.374], [-8.112, 4.823, 19.313], [-3.743, 6.037, 19.517], [-5.481, 3.797, 19.87], [-1.125, 0.883, 19.842], [-7.269, 1.709, 20.29], [-3.001, 2.834, 20.45], [-4.073, 4.776, 21.466], [-8.39, 5.945, 21.372], [-6.03, 5.97, 21.712], [-1.718, 4.769, 21.741], [-7.758, 3.805, 21.99], [-3.433, 0.754, 22.269], [-5.162, 2.913, 22.547], [-0.832, 1.723, 22.519], [-7.117, 1.722, 22.796], [-2.8, 2.891, 22.893], [-3.926, 4.765, 23.975], [-8.193, 5.892, 23.816], [-1.433, 3.942, 24.425], [-5.713, 0.741, 24.394], [-3.079, 1.77, 24.951], [-7.451, 2.981, 24.747]]}, "structure_relaxed_in_r2scan": {"lattice_angstrom": [[0.0, 6.108, 0.0], [-8.638, 0.0, 0.0], [1.855, -3.068, 42.221]], "species": ["Co", "Co", "Ga", "Ga", "Ga", "Ga", "Ga", "Ga", "Co", "Co", "Ga", "Ga", "As", "In", "As", "As", "In", "As", "In", "As", "In", "In", "As", "In", "As", "In", "As", "In", "As", "In", "As", "In", "As", "In", "As", "In", "As", "In", "As", "In", "As", "In", "As", "In", "As", "In", "As", "In", "As", "As", "In", "In", "As", "In", "As", "As", "In", "As", "In", "In", "As", "In", "As", "As", "In", "As", "Ga", "Ga", "Co", "Co", "Ga", "Ga", "Ga", "Ga", "Ga", "Ga", "Co", "Co", "Ga", "Ga", "Ga", "Ga", "Ga", "Ga", "Co", "Co", "Ga", "Ga", "Ga", "Ga", "Ga", "Ga", "Co", "Co", "Ga", "Ga", "Ga", "Ga", "Ga", "Ga"], "cartesian_positions_angstrom": [[-1.757, 1.809, -16.293], [-6.012, 2.974, -16.197], [-7.95, 1.754, -15.798], [-1.247, 3.959, -15.759], [-3.685, 2.962, -15.538], [-5.481, 0.93, -15.201], [-7.091, 5.015, -15.32], [-2.822, 6.018, -15.076], [-0.505, 6.003, -15.107], [-4.786, 4.887, -14.79], [-1.207, 1.904, -13.88], [-6.183, 3.309, -13.607], [-8.681, 4.275, -13.401], [-4.393, 5.685, -12.338], [-6.301, 1.525, -11.885], [-2.282, 1.361, -11.78], [0.056, 0.131, -11.583], [-4.302, 4.638, -9.826], [-2.175, 3.09, -9.75], [-8.568, 4.517, -9.593], [-6.369, 3.024, -9.681], [-4.29, 6.096, -7.591], [-2.156, 1.547, -7.578], [-0.002, 6.123, -7.518], [-6.454, 1.5, -7.537], [-2.16, 3.054, -5.399], [-4.319, 4.581, -5.399], [-6.478, 3.054, -5.399], [0.0, 4.581, -5.399], [0.0, 0.0, -3.239], [-2.16, 1.527, -3.239], [-4.319, 0.0, -3.239], [-6.478, 1.527, -3.239], [-6.478, 3.054, -1.08], [0.0, 4.581, -1.08], [-2.16, 3.054, -1.08], [-4.319, 4.581, -1.08], [-4.319, 0.0, 1.08], [-6.478, 1.527, 1.08], [0.0, 0.0, 1.08], [-2.16, 1.527, 1.08], [-2.16, 3.054, 3.239], [-4.319, 4.581, 3.239], [-6.478, 3.054, 3.239], [0.0, 4.581, 3.239], [0.0, 0.0, 5.399], [-2.16, 1.527, 5.399], [-4.319, 0.0, 5.399], [-6.478, 1.527, 5.399], [-4.325, 4.549, 7.509], [-6.508, 3.057, 7.551], [-2.154, 3.044, 7.558], [-8.656, 4.593, 7.582], [-4.327, 6.094, 9.628], [-6.5, 1.492, 9.678], [-2.183, 1.536, 9.728], [-0.035, 0.003, 9.764], [-4.402, 4.518, 11.726], [-6.59, 3.017, 11.818], [-2.166, 3.087, 11.889], [-8.666, 4.62, 11.967], [-4.393, 0.131, 13.715], [-2.054, 1.355, 13.913], [-6.677, 1.515, 14.015], [-8.584, 5.675, 14.467], [-4.308, 4.265, 15.522], [-6.804, 3.3, 15.732], [-3.139, 1.9, 16.003], [-8.202, 4.877, 16.913], [-3.845, 5.994, 17.226], [-1.529, 6.007, 17.195], [-5.897, 5.007, 17.442], [-7.51, 0.92, 17.325], [-0.668, 2.952, 17.656], [-3.104, 3.952, 17.884], [-5.04, 1.747, 17.913], [-6.98, 2.964, 18.316], [-2.596, 1.8, 18.413], [-8.094, 4.828, 19.32], [-3.697, 6.087, 19.59], [-5.418, 3.814, 19.842], [-1.013, 0.985, 19.815], [-7.174, 1.71, 20.312], [-2.985, 2.825, 20.508], [-4.046, 4.771, 21.501], [-8.379, 5.936, 21.37], [-6.002, 5.977, 21.732], [-1.703, 4.791, 21.816], [-7.736, 3.8, 22.002], [-3.412, 0.748, 22.333], [-5.142, 2.924, 22.604], [-0.804, 1.735, 22.524], [-7.096, 1.716, 22.838], [-2.765, 2.882, 22.97], [-3.967, 4.764, 24.025], [-8.157, 5.877, 23.832], [-1.491, 4.039, 24.527], [-5.723, 0.758, 24.498], [-3.044, 1.77, 25.02], [-7.446, 3.028, 24.749]]}}, {"contact_face": "(100)", "contact_strains_percent": [1.2, -1.2], "area_angstrom2": 79.1, "formula": "As36Co20Ga56In36", "electron_barrier_eV": -0.39, "hole_barrier_eV": 0.64, "interface_energy_J_per_m2": 0.88, "k_mesh": [4, 2, 1], "largest_force_eV_per_angstrom": 0.08, "relaxation_settled": true, "thickest_mixed_layer_angstrom": 0.0, "contact_atoms": 76, "contact_atoms_over_3.6_angstrom_from_the_semiconductors": 54, "structure_from_the_learned_potential": {"lattice_angstrom": [[0.0, 6.108, 0.0], [-12.957, 0.0, 0.0], [1.067, 0.003, 40.585]], "species": ["Ga", "Ga", "Ga", "Ga", "Co", "Co", "Ga", "Ga", "Ga", "Ga", "Co", "Ga", "Ga", "Ga", "Ga", "Co", "Co", "Ga", "Co", "Ga", "Ga", "Ga", "In", "In", "In", "As", "As", "As", "As", "In", "As", "In", "As", "In", "In", "As", "As", "In", "In", "As", "In", "As", "In", "As", "In", "As", "In", "As", "In", "As", "In", "As", "In", "As", "In", "As", "In", "As", "In", "As", "In", "As", "In", "As", "In", "As", "In", "As", "In", "As", "In", "As", "In", "As", "In", "As", "As", "In", "In", "As", "As", "In", "In", "As", "In", "As", "In", "As", "As", "As", "As", "In", "In", "In", "Ga", "Ga", "Ga", "Co", "Ga", "Co", "Co", "Ga", "Ga", "Ga", "Ga", "Co", "Ga", "Ga", "Ga", "Ga", "Co", "Ga", "Ga", "Ga", "Co", "Ga", "Co", "Co", "Ga", "Ga", "Ga", "Ga", "Ga", "Ga", "Ga", "Ga", "Ga", "Ga", "Ga", "Ga", "Co", "Co", "Co", "Co", "Ga", "Ga", "Ga", "Ga", "Ga", "Ga", "Ga", "Ga", "Ga", "Ga", "Ga", "Ga", "Co", "Co"], "cartesian_positions_angstrom": [[-4.388, 4.456, -16.732], [-7.496, 4.502, -16.684], [-0.947, 4.456, -16.587], [-10.916, 4.441, -16.546], [-5.929, 0.268, -16.719], [-12.402, 0.253, -16.55], [-5.954, 2.37, -15.796], [-2.704, 2.438, -15.704], [-9.113, 2.366, -15.629], [-12.394, 2.338, -15.519], [-5.921, 4.472, -14.874], [-4.336, 0.197, -14.866], [-1.189, 0.147, -14.661], [-7.391, 0.195, -14.647], [-10.772, 0.199, -14.592], [-12.44, 4.493, -14.522], [-2.878, 1.528, -13.66], [-4.449, 3.244, -13.562], [-9.013, 1.454, -13.539], [-7.528, 3.429, -13.502], [-1.066, 3.119, -13.439], [-10.57, 3.419, -13.42], [-12.672, 5.714, -12.079], [-4.493, 0.139, -12.097], [-8.84, 5.516, -11.965], [-6.935, 1.5, -11.949], [-10.733, 1.499, -11.816], [-1.702, 1.447, -11.681], [-4.36, 4.61, -9.933], [-6.539, 3.04, -9.755], [-12.879, 4.545, -9.708], [-2.141, 3.13, -9.674], [-8.667, 4.548, -9.562], [-10.768, 2.974, -9.574], [-4.318, 6.052, -7.62], [-6.424, 1.538, -7.586], [-2.19, 1.525, -7.573], [-0.029, 6.097, -7.558], [-8.594, 0.054, -7.486], [-10.807, 1.454, -7.473], [-10.797, 3.054, -5.399], [0.0, 4.581, -5.399], [-6.478, 3.054, -5.399], [-8.638, 4.581, -5.399], [-2.16, 3.054, -5.399], [-4.319, 4.581, -5.399], [-8.638, 0.0, -3.239], [-10.797, 1.527, -3.239], [-4.319, 0.0, -3.239], [-6.478, 1.527, -3.239], [0.0, 0.0, -3.239], [-2.16, 1.527, -3.239], [-6.478, 3.054, -1.08], [-8.638, 4.581, -1.08], [-2.16, 3.054, -1.08], [-4.319, 4.581, -1.08], [-10.797, 3.054, -1.08], [0.0, 4.581, -1.08], [-4.319, 0.0, 1.08], [-6.478, 1.527, 1.08], [0.0, 0.0, 1.08], [-2.16, 1.527, 1.08], [-8.638, 0.0, 1.08], [-10.797, 1.527, 1.08], [-2.16, 3.054, 3.239], [-4.319, 4.581, 3.239], [-10.797, 3.054, 3.239], [0.0, 4.581, 3.239], [-6.478, 3.054, 3.239], [-8.638, 4.581, 3.239], [0.0, 0.0, 5.399], [-2.16, 1.527, 5.399], [-8.638, 0.0, 5.399], [-10.797, 1.527, 5.399], [-4.319, 0.0, 5.399], [-6.478, 1.527, 5.399], [-0.017, 4.51, 7.474], [-10.761, 3.11, 7.485], [-2.195, 3.046, 7.555], [-4.357, 4.58, 7.571], [-8.593, 4.598, 7.591], [-6.488, 3.003, 7.615], [-12.938, 6.027, 9.576], [-10.841, 1.498, 9.565], [-4.308, 0.08, 9.667], [-2.091, 1.494, 9.705], [-8.711, 6.102, 9.761], [-6.529, 1.558, 9.928], [-3.876, 4.509, 11.676], [-12.916, 4.557, 11.82], [-9.108, 4.552, 11.949], [-11.023, 2.459, 11.969], [-6.653, 3.2, 12.084], [-1.895, 2.657, 12.08], [-12.743, 0.375, 13.418], [-3.243, 0.071, 13.434], [-9.701, 0.377, 13.503], [-11.186, 4.513, 13.533], [-6.625, 0.195, 13.56], [-5.055, 4.585, 13.659], [-1.66, 1.445, 14.522], [-12.947, 3.264, 14.589], [-9.568, 3.25, 14.645], [-3.366, 3.208, 14.658], [-6.517, 3.248, 14.857], [-8.096, 1.417, 14.876], [-1.611, 5.396, 15.514], [-11.286, 5.417, 15.632], [-4.881, 5.496, 15.703], [-8.13, 5.42, 15.791], [-1.612, 3.311, 16.545], [-0.12, 1.391, 16.533], [-3.13, 1.412, 16.587], [-9.674, 1.451, 16.679], [-8.109, 3.32, 16.718], [-6.566, 1.404, 16.738], [-4.814, 0.267, 17.827], [-11.382, 0.273, 17.763], [-3.287, 4.481, 17.754], [-9.83, 4.479, 17.824], [-6.393, 4.476, 17.838], [-12.915, 4.506, 17.744], [-1.6, 2.366, 18.7], [-8.117, 2.387, 18.814], [-4.824, 2.368, 18.765], [-11.387, 2.389, 18.715], [-6.421, 0.259, 19.711], [-12.889, 0.25, 19.689], [-3.257, 0.228, 19.688], [-9.83, 0.271, 19.702], [-4.849, 4.465, 19.709], [-11.352, 4.488, 19.719], [-1.595, 1.431, 20.846], [-8.133, 1.413, 20.894], [-6.566, 3.318, 20.903], [-0.054, 3.302, 20.865], [-3.124, 3.331, 20.852], [-9.702, 3.29, 20.91], [-1.572, 5.446, 21.841], [-8.16, 5.417, 21.847], [-4.852, 5.434, 21.786], [-11.341, 5.429, 21.872], [-6.592, 1.413, 22.767], [-0.031, 1.448, 22.814], [-3.153, 1.439, 22.729], [-9.682, 1.444, 22.849], [-1.569, 3.327, 22.756], [-8.145, 3.319, 22.818]]}, "structure_relaxed_in_r2scan": {"lattice_angstrom": [[0.0, 6.108, 0.0], [-12.957, 0.0, 0.0], [1.055, 0.007, 40.616]], "species": ["Ga", "Ga", "Ga", "Ga", "Co", "Co", "Ga", "Ga", "Ga", "Ga", "Co", "Ga", "Ga", "Ga", "Ga", "Co", "Co", "Ga", "Co", "Ga", "Ga", "Ga", "In", "In", "In", "As", "As", "As", "As", "In", "As", "In", "As", "In", "In", "As", "As", "In", "In", "As", "In", "As", "In", "As", "In", "As", "In", "As", "In", "As", "In", "As", "In", "As", "In", "As", "In", "As", "In", "As", "In", "As", "In", "As", "In", "As", "In", "As", "In", "As", "In", "As", "In", "As", "In", "As", "As", "In", "In", "As", "As", "In", "In", "As", "In", "As", "In", "As", "As", "As", "As", "In", "In", "In", "Ga", "Ga", "Ga", "Co", "Ga", "Co", "Co", "Ga", "Ga", "Ga", "Ga", "Co", "Ga", "Ga", "Ga", "Ga", "Co", "Ga", "Ga", "Ga", "Co", "Ga", "Co", "Co", "Ga", "Ga", "Ga", "Ga", "Ga", "Ga", "Ga", "Ga", "Ga", "Ga", "Ga", "Ga", "Co", "Co", "Co", "Co", "Ga", "Ga", "Ga", "Ga", "Ga", "Ga", "Ga", "Ga", "Ga", "Ga", "Ga", "Ga", "Co", "Co"], "cartesian_positions_angstrom": [[-4.378, 4.448, -16.732], [-7.465, 4.484, -16.715], [-0.955, 4.484, -16.597], [-10.939, 4.419, -16.567], [-5.924, 0.26, -16.704], [-12.379, 0.266, -16.561], [-5.926, 2.357, -15.803], [-2.642, 2.471, -15.671], [-9.117, 2.412, -15.595], [-12.435, 2.341, -15.51], [-5.925, 4.454, -14.874], [-4.285, 0.139, -14.857], [-1.24, 0.148, -14.694], [-7.409, 0.163, -14.644], [-10.743, 0.2, -14.627], [-12.429, 4.501, -14.536], [-2.89, 1.546, -13.636], [-4.434, 3.263, -13.57], [-9.01, 1.448, -13.545], [-7.526, 3.423, -13.492], [-1.058, 3.14, -13.421], [-10.53, 3.479, -13.387], [-12.691, 5.673, -12.108], [-4.502, 0.226, -12.108], [-8.894, 5.468, -12.003], [-6.965, 1.475, -11.934], [-10.752, 1.479, -11.85], [-1.62, 1.495, -11.67], [-4.372, 4.633, -9.958], [-6.578, 3.05, -9.784], [-12.886, 4.533, -9.692], [-2.161, 3.121, -9.676], [-8.689, 4.573, -9.552], [-10.763, 2.957, -9.612], [-4.326, 6.048, -7.637], [-6.426, 1.551, -7.586], [-2.196, 1.525, -7.557], [-0.024, 6.103, -7.577], [-8.598, 0.065, -7.493], [-10.809, 1.467, -7.473], [-10.797, 3.054, -5.399], [0.0, 4.581, -5.399], [-6.478, 3.054, -5.399], [-8.638, 4.581, -5.399], [-2.16, 3.054, -5.399], [-4.319, 4.581, -5.399], [-8.638, 0.0, -3.239], [-10.797, 1.527, -3.239], [-4.319, 0.0, -3.239], [-6.478, 1.527, -3.239], [0.0, 0.0, -3.239], [-2.16, 1.527, -3.239], [-6.478, 3.054, -1.08], [-8.638, 4.581, -1.08], [-2.16, 3.054, -1.08], [-4.319, 4.581, -1.08], [-10.797, 3.054, -1.08], [0.0, 4.581, -1.08], [-4.319, 0.0, 1.08], [-6.478, 1.527, 1.08], [0.0, 0.0, 1.08], [-2.16, 1.527, 1.08], [-8.638, 0.0, 1.08], [-10.797, 1.527, 1.08], [-2.16, 3.054, 3.239], [-4.319, 4.581, 3.239], [-10.797, 3.054, 3.239], [0.0, 4.581, 3.239], [-6.478, 3.054, 3.239], [-8.638, 4.581, 3.239], [0.0, 0.0, 5.399], [-2.16, 1.527, 5.399], [-8.638, 0.0, 5.399], [-10.797, 1.527, 5.399], [-4.319, 0.0, 5.399], [-6.478, 1.527, 5.399], [-0.017, 4.521, 7.471], [-10.763, 3.119, 7.492], [-2.19, 3.05, 7.575], [-4.362, 4.578, 7.554], [-8.592, 4.606, 7.586], [-6.493, 2.995, 7.635], [-12.93, 6.01, 9.61], [-10.858, 1.52, 9.553], [-4.329, 0.068, 9.671], [-2.097, 1.478, 9.686], [-8.749, 6.105, 9.783], [-6.542, 1.578, 9.954], [-3.793, 4.547, 11.663], [-12.929, 4.534, 11.848], [-9.14, 4.531, 11.931], [-11.072, 2.418, 12.002], [-6.672, 3.284, 12.094], [-1.907, 2.615, 12.1], [-12.705, 0.43, 13.382], [-3.236, 0.086, 13.412], [-9.704, 0.37, 13.489], [-11.188, 4.507, 13.541], [-6.616, 0.208, 13.564], [-5.07, 4.598, 13.625], [-1.652, 1.45, 14.524], [-12.92, 3.26, 14.623], [-9.59, 3.217, 14.639], [-3.414, 3.206, 14.684], [-6.47, 3.195, 14.846], [-8.104, 1.403, 14.869], [-1.657, 5.4, 15.503], [-11.292, 5.465, 15.595], [-4.825, 5.531, 15.654], [-8.109, 5.411, 15.793], [-1.596, 3.324, 16.546], [-0.158, 1.364, 16.548], [-3.132, 1.433, 16.588], [-9.646, 1.433, 16.704], [-8.109, 3.316, 16.697], [-6.567, 1.394, 16.734], [-4.813, 0.258, 17.816], [-11.382, 0.279, 17.765], [-3.274, 4.484, 17.746], [-9.84, 4.47, 17.804], [-6.367, 4.465, 17.798], [-12.918, 4.518, 17.742], [-1.608, 2.371, 18.704], [-8.087, 2.388, 18.809], [-4.823, 2.359, 18.763], [-11.389, 2.394, 18.713], [-6.422, 0.248, 19.718], [-12.897, 0.246, 19.695], [-3.25, 0.22, 19.69], [-9.812, 0.263, 19.699], [-4.857, 4.458, 19.72], [-11.348, 4.485, 19.736], [-1.601, 1.427, 20.857], [-8.129, 1.41, 20.895], [-6.549, 3.306, 20.931], [-0.045, 3.296, 20.885], [-3.137, 3.325, 20.874], [-9.701, 3.28, 20.92], [-1.573, 5.445, 21.871], [-8.164, 5.418, 21.862], [-4.823, 5.436, 21.807], [-11.348, 5.436, 21.886], [-6.608, 1.401, 22.809], [-0.029, 1.453, 22.846], [-3.133, 1.425, 22.791], [-9.675, 1.451, 22.877], [-1.576, 3.321, 22.782], [-8.148, 3.327, 22.85]]}}, {"contact_face": "(001)", "contact_strains_percent": [4.8, -1.2], "area_angstrom2": 79.1, "formula": "As36Co16Ga49In35", "electron_barrier_eV": -0.43, "hole_barrier_eV": 0.67, "interface_energy_J_per_m2": 0.79, "rough_electron_barriers_at_the_semiconductors_upper_and_lower_faces_from_the_field_in_its_middle_eV": [-0.5, -0.36], "k_mesh": [4, 2, 1], "largest_force_eV_per_angstrom": 0.089, "relaxation_settled": true, "thickest_mixed_layer_angstrom": 2.3, "contact_atoms": 65, "contact_atoms_over_3.6_angstrom_from_the_semiconductors": 37, "structure_from_the_learned_potential": {"lattice_angstrom": [[0.0, 6.108, 0.0], [-12.957, 0.0, 0.0], [-2.931, -3.042, 38.808]], "species": ["Ga", "Ga", "Ga", "Ga", "Ga", "Ga", "Ga", "Ga", "Co", "Co", "Co", "Co", "Ga", "Ga", "Ga", "Ga", "Ga", "Ga", "Ga", "Ga", "Ga", "Ga", "Ga", "In", "As", "In", "In", "As", "As", "Ga", "In", "As", "In", "As", "As", "In", "As", "In", "As", "In", "As", "In", "In", "As", "In", "As", "In", "As", "In", "As", "In", "As", "In", "As", "In", "As", "In", "As", "In", "As", "In", "As", "In", "As", "In", "As", "In", "As", "In", "As", "In", "As", "In", "As", "In", "As", "In", "As", "As", "In", "In", "As", "As", "In", "In", "As", "In", "In", "As", "As", "As", "In", "Ga", "As", "As", "In", "Ga", "Ga", "Ga", "Ga", "Co", "Co", "Co", "Co", "Ga", "Ga", "Ga", "Ga", "Ga", "Ga", "Ga", "Ga", "Ga", "Co", "Ga", "Co", "Ga", "Co", "Ga", "Co", "Ga", "Ga", "Ga", "Ga", "Ga", "Ga", "Ga", "Ga", "Ga", "Ga", "Ga", "Ga", "Co", "Co", "Co", "Co"], "cartesian_positions_angstrom": [[-4.862, 2.665, -17.447], [-9.378, 4.58, -17.363], [-2.916, 4.548, -17.359], [-11.4, 2.669, -17.322], [-6.111, 5.742, -17.339], [-8.16, 1.508, -17.296], [-1.629, 1.508, -17.237], [-12.645, 5.655, -17.144], [-6.125, 1.488, -15.901], [-8.129, 5.813, -15.789], [-1.736, 5.754, -15.733], [-12.601, 1.437, -15.708], [-7.091, 3.659, -15.747], [-3.9, 0.657, -15.585], [-0.73, 3.598, -15.47], [-10.393, 0.447, -15.478], [-6.055, 5.654, -14.37], [-8.045, 1.705, -14.291], [-1.745, 1.607, -14.222], [-3.057, 4.367, -14.164], [-12.76, 5.667, -14.091], [-5.117, 2.779, -14.087], [-9.026, 4.356, -14.032], [-11.32, 2.903, -13.907], [-6.396, 1.584, -12.081], [-4.224, 5.886, -12.01], [-8.803, 5.991, -11.9], [-2.022, 1.332, -11.796], [-10.947, 1.499, -11.662], [-12.898, 6.101, -11.62], [-2.137, 3.071, -9.774], [-4.343, 4.519, -9.76], [-6.496, 2.994, -9.779], [0.021, 4.604, -9.716], [-8.591, 4.599, -9.669], [-10.762, 3.105, -9.6], [-2.171, 1.544, -7.596], [-4.31, 6.082, -7.582], [-6.455, 1.524, -7.584], [-0.022, 0.021, -7.536], [-10.792, 1.507, -7.519], [-8.61, 0.021, -7.514], [-10.797, 3.054, -5.399], [0.0, 4.581, -5.399], [-6.478, 3.054, -5.399], [-8.638, 4.581, -5.399], [-2.16, 3.054, -5.399], [-4.319, 4.581, -5.399], [-8.638, 0.0, -3.239], [-10.797, 1.527, -3.239], [-4.319, 0.0, -3.239], [-6.478, 1.527, -3.239], [0.0, 0.0, -3.239], [-2.16, 1.527, -3.239], [-6.478, 3.054, -1.08], [-8.638, 4.581, -1.08], [-2.16, 3.054, -1.08], [-4.319, 4.581, -1.08], [-10.797, 3.054, -1.08], [0.0, 4.581, -1.08], [-4.319, 0.0, 1.08], [-6.478, 1.527, 1.08], [0.0, 0.0, 1.08], [-2.16, 1.527, 1.08], [-8.638, 0.0, 1.08], [-10.797, 1.527, 1.08], [-2.16, 3.054, 3.239], [-4.319, 4.581, 3.239], [-10.797, 3.054, 3.239], [0.0, 4.581, 3.239], [-6.478, 3.054, 3.239], [-8.638, 4.581, 3.239], [0.0, 0.0, 5.399], [-2.16, 1.527, 5.399], [-8.638, 0.0, 5.399], [-10.797, 1.527, 5.399], [-4.319, 0.0, 5.399], [-6.478, 1.527, 5.399], [-4.297, 4.545, 7.478], [-2.153, 3.078, 7.488], [-6.454, 3.083, 7.519], [-8.658, 4.528, 7.571], [-0.003, 4.606, 7.626], [-10.828, 3.017, 7.627], [-8.626, 0.079, 9.597], [-6.404, 1.458, 9.596], [-0.08, 0.2, 9.667], [-4.35, 5.94, 9.668], [-2.327, 1.634, 9.652], [-10.791, 1.556, 9.911], [-4.826, 4.309, 11.879], [-2.449, 3.074, 11.908], [-6.05, 1.826, 11.972], [-1.0, 5.654, 12.126], [-8.208, 5.765, 12.338], [-10.441, 1.686, 12.686], [-10.545, 4.639, 12.73], [-3.577, 0.573, 13.336], [-7.103, 3.768, 13.354], [-0.137, 3.448, 13.488], [-5.761, 5.836, 13.492], [-1.396, 1.396, 13.652], [-7.752, 1.545, 13.668], [-12.349, 5.695, 13.738], [-5.781, 1.565, 15.025], [-12.178, 1.469, 15.086], [-7.88, 5.863, 15.156], [-1.334, 5.735, 15.198], [-9.118, 2.673, 15.215], [-4.636, 4.615, 15.203], [-2.588, 2.674, 15.228], [-11.077, 4.661, 15.398], [-6.828, 3.643, 16.643], [-4.606, 2.703, 16.705], [-0.361, 3.572, 16.705], [-9.025, 4.584, 16.762], [-3.61, 0.571, 16.721], [-2.577, 4.558, 16.77], [-10.052, 0.596, 16.803], [-11.078, 2.693, 16.815], [-11.077, 4.553, 18.308], [-4.58, 4.554, 18.25], [-9.041, 2.731, 18.272], [-2.596, 2.687, 18.277], [-7.784, 5.738, 18.388], [-1.358, 5.754, 18.411], [-12.332, 1.53, 18.428], [-5.812, 1.51, 18.361], [-10.06, 0.577, 19.924], [-3.592, 0.581, 19.959], [-6.762, 3.613, 19.921], [-0.402, 3.647, 19.98], [-12.314, 5.766, 19.915], [-5.776, 5.744, 19.891], [-7.815, 1.512, 19.861], [-1.393, 1.517, 19.956]]}, "structure_relaxed_in_r2scan": {"lattice_angstrom": [[0.0, 6.108, 0.0], [-12.957, 0.0, 0.0], [-2.921, -3.041, 38.806]], "species": ["Ga", "Ga", "Ga", "Ga", "Ga", "Ga", "Ga", "Ga", "Co", "Co", "Co", "Co", "Ga", "Ga", "Ga", "Ga", "Ga", "Ga", "Ga", "Ga", "Ga", "Ga", "Ga", "In", "As", "In", "In", "As", "As", "Ga", "In", "As", "In", "As", "As", "In", "As", "In", "As", "In", "As", "In", "In", "As", "In", "As", "In", "As", "In", "As", "In", "As", "In", "As", "In", "As", "In", "As", "In", "As", "In", "As", "In", "As", "In", "As", "In", "As", "In", "As", "In", "As", "In", "As", "In", "As", "In", "As", "As", "In", "In", "As", "As", "In", "In", "As", "In", "In", "As", "As", "As", "In", "Ga", "As", "As", "In", "Ga", "Ga", "Ga", "Ga", "Co", "Co", "Co", "Co", "Ga", "Ga", "Ga", "Ga", "Ga", "Ga", "Ga", "Ga", "Ga", "Co", "Ga", "Co", "Ga", "Co", "Ga", "Co", "Ga", "Ga", "Ga", "Ga", "Ga", "Ga", "Ga", "Ga", "Ga", "Ga", "Ga", "Ga", "Co", "Co", "Co", "Co"], "cartesian_positions_angstrom": [[-4.87, 2.645, -17.451], [-9.4, 4.582, -17.358], [-2.944, 4.541, -17.334], [-11.395, 2.678, -17.29], [-6.116, 5.768, -17.351], [-8.138, 1.468, -17.338], [-1.624, 1.498, -17.203], [-12.64, 5.64, -17.104], [-6.118, 1.479, -15.883], [-8.151, 5.816, -15.799], [-1.76, 5.737, -15.718], [-12.59, 1.419, -15.688], [-7.082, 3.674, -15.772], [-3.906, 0.663, -15.521], [-0.729, 3.586, -15.43], [-10.381, 0.477, -15.468], [-6.097, 5.628, -14.337], [-8.024, 1.73, -14.304], [-1.701, 1.607, -14.216], [-3.034, 4.29, -14.142], [-12.785, 5.648, -14.088], [-5.171, 2.916, -14.09], [-9.015, 4.332, -14.063], [-11.318, 2.981, -13.924], [-6.385, 1.633, -12.15], [-4.182, 5.86, -12.068], [-8.864, 5.885, -11.898], [-2.011, 1.349, -11.782], [-10.918, 1.517, -11.692], [-12.887, 6.124, -11.645], [-2.141, 3.104, -9.787], [-4.357, 4.548, -9.765], [-6.495, 2.986, -9.804], [0.033, 4.616, -9.721], [-8.597, 4.587, -9.621], [-10.77, 3.09, -9.612], [-2.171, 1.558, -7.601], [-4.31, 6.09, -7.592], [-6.453, 1.534, -7.578], [-0.027, 0.021, -7.554], [-10.798, 1.509, -7.511], [-8.61, 0.033, -7.511], [-10.797, 3.054, -5.399], [0.0, 4.581, -5.399], [-6.478, 3.054, -5.399], [-8.638, 4.581, -5.399], [-2.16, 3.054, -5.399], [-4.319, 4.581, -5.399], [-8.638, 0.0, -3.239], [-10.797, 1.527, -3.239], [-4.319, 0.0, -3.239], [-6.478, 1.527, -3.239], [0.0, 0.0, -3.239], [-2.16, 1.527, -3.239], [-6.478, 3.054, -1.08], [-8.638, 4.581, -1.08], [-2.16, 3.054, -1.08], [-4.319, 4.581, -1.08], [-10.797, 3.054, -1.08], [0.0, 4.581, -1.08], [-4.319, 0.0, 1.08], [-6.478, 1.527, 1.08], [0.0, 0.0, 1.08], [-2.16, 1.527, 1.08], [-8.638, 0.0, 1.08], [-10.797, 1.527, 1.08], [-2.16, 3.054, 3.239], [-4.319, 4.581, 3.239], [-10.797, 3.054, 3.239], [0.0, 4.581, 3.239], [-6.478, 3.054, 3.239], [-8.638, 4.581, 3.239], [0.0, 0.0, 5.399], [-2.16, 1.527, 5.399], [-8.638, 0.0, 5.399], [-10.797, 1.527, 5.399], [-4.319, 0.0, 5.399], [-6.478, 1.527, 5.399], [-4.304, 4.546, 7.463], [-2.156, 3.079, 7.496], [-6.465, 3.089, 7.526], [-8.664, 4.536, 7.567], [-0.014, 4.617, 7.618], [-10.836, 3.017, 7.642], [-8.643, 0.068, 9.623], [-6.418, 1.442, 9.577], [-0.075, 0.22, 9.675], [-4.357, 5.931, 9.664], [-2.34, 1.636, 9.646], [-10.787, 1.588, 9.907], [-4.816, 4.3, 11.842], [-2.421, 3.114, 11.9], [-6.121, 1.822, 11.97], [-0.945, 5.666, 12.111], [-8.272, 5.762, 12.34], [-10.428, 1.656, 12.722], [-10.523, 4.564, 12.799], [-3.55, 0.564, 13.365], [-7.114, 3.768, 13.389], [-0.154, 3.485, 13.487], [-5.73, 5.809, 13.489], [-1.39, 1.439, 13.651], [-7.736, 1.531, 13.69], [-12.326, 5.711, 13.759], [-5.772, 1.534, 15.049], [-12.175, 1.473, 15.096], [-7.869, 5.854, 15.157], [-1.335, 5.747, 15.173], [-9.139, 2.704, 15.189], [-4.62, 4.612, 15.22], [-2.579, 2.671, 15.246], [-11.074, 4.645, 15.417], [-6.834, 3.618, 16.629], [-4.605, 2.692, 16.707], [-0.346, 3.596, 16.7], [-9.009, 4.587, 16.765], [-3.595, 0.564, 16.686], [-2.557, 4.563, 16.764], [-10.041, 0.596, 16.78], [-11.09, 2.67, 16.826], [-11.064, 4.533, 18.326], [-4.577, 4.55, 18.249], [-9.051, 2.736, 18.294], [-2.573, 2.688, 18.272], [-7.772, 5.744, 18.394], [-1.378, 5.752, 18.447], [-12.342, 1.52, 18.445], [-5.795, 1.482, 18.374], [-10.061, 0.585, 19.96], [-3.596, 0.588, 20.007], [-6.733, 3.593, 19.94], [-0.435, 3.658, 20.034], [-12.303, 5.758, 19.927], [-5.754, 5.716, 19.931], [-7.808, 1.511, 19.877], [-1.41, 1.522, 19.984]]}}, {"contact_face": "(110)", "contact_strains_percent": [-1.2, -4.6], "area_angstrom2": 52.8, "formula": "As24Co12Ga36In22", "electron_barrier_eV": -0.47, "hole_barrier_eV": 0.72, "interface_energy_J_per_m2": 0.92, "rough_electron_barriers_at_the_semiconductors_upper_and_lower_faces_from_the_field_in_its_middle_eV": [-0.6, -0.34], "k_mesh": [4, 4, 1], "largest_force_eV_per_angstrom": 0.036, "relaxation_settled": true, "thickest_mixed_layer_angstrom": 0.0, "contact_atoms": 48, "contact_atoms_over_3.6_angstrom_from_the_semiconductors": 33, "structure_from_the_learned_potential": {"lattice_angstrom": [[0.0, 6.108, 0.0], [-8.638, 0.0, 0.0], [-0.019, 0.83, 38.453]], "species": ["Ga", "Ga", "Ga", "Ga", "Co", "Co", "Co", "Ga", "Ga", "Ga", "Ga", "Ga", "Ga", "Ga", "Ga", "Co", "As", "As", "As", "As", "In", "In", "In", "In", "As", "As", "In", "As", "In", "As", "In", "As", "In", "As", "In", "As", "In", "As", "In", "As", "In", "As", "In", "As", "In", "As", "In", "As", "In", "As", "In", "In", "As", "As", "In", "As", "As", "In", "As", "In", "In", "As", "Ga", "Ga", "Co", "Co", "Ga", "Ga", "Ga", "Co", "Ga", "Ga", "Ga", "Ga", "Ga", "Co", "Ga", "Ga", "Co", "Ga", "Ga", "Co", "Ga", "Ga", "Ga", "Ga", "Co", "Ga", "Ga", "Ga", "Ga", "Co", "Ga", "Ga"], "cartesian_positions_angstrom": [[-7.305, 4.43, -15.516], [-1.324, 4.432, -15.515], [-1.374, 1.219, -15.343], [-7.247, 1.215, -15.342], [-5.637, 2.853, -15.476], [-2.985, 2.852, -15.478], [0.007, 5.86, -14.154], [-4.31, 1.256, -14.18], [-4.312, 4.456, -14.126], [-6.377, 2.962, -13.187], [-2.245, 2.965, -13.191], [-6.583, 5.57, -13.008], [-2.046, 5.572, -13.008], [0.004, 1.374, -12.434], [0.005, 4.092, -12.331], [-4.315, 5.992, -12.254], [-2.579, 1.333, -11.416], [-6.052, 1.329, -11.416], [-4.309, 4.777, -10.015], [0.011, 4.416, -9.835], [-6.334, 3.142, -9.442], [-2.286, 3.144, -9.442], [-4.312, 6.023, -7.638], [0.006, 6.08, -7.639], [-6.446, 1.451, -7.469], [-2.177, 1.452, -7.471], [-2.16, 3.054, -5.399], [-4.319, 4.581, -5.399], [-6.478, 3.054, -5.399], [0.0, 4.581, -5.399], [0.0, 0.0, -3.239], [-2.16, 1.527, -3.239], [-4.319, 0.0, -3.239], [-6.478, 1.527, -3.239], [-6.478, 3.054, -1.08], [0.0, 4.581, -1.08], [-2.16, 3.054, -1.08], [-4.319, 4.581, -1.08], [-4.319, 0.0, 1.08], [-6.478, 1.527, 1.08], [0.0, 0.0, 1.08], [-2.16, 1.527, 1.08], [-2.16, 3.054, 3.239], [-4.319, 4.581, 3.239], [-6.478, 3.054, 3.239], [0.0, 4.581, 3.239], [0.0, 0.0, 5.399], [-2.16, 1.527, 5.399], [-4.319, 0.0, 5.399], [-6.478, 1.527, 5.399], [-2.207, 3.08, 7.511], [-6.44, 3.084, 7.508], [-0.005, 4.547, 7.536], [-4.322, 4.636, 7.649], [-0.009, 0.08, 9.576], [-6.447, 1.506, 9.652], [-2.206, 1.507, 9.66], [-4.329, 6.061, 9.913], [-0.008, 4.713, 11.711], [-6.54, 3.049, 11.721], [-2.12, 3.061, 11.722], [-4.336, 4.549, 12.247], [-1.336, 5.32, 13.956], [-7.336, 5.317, 13.958], [-3.032, 3.758, 14.122], [-5.634, 3.756, 14.124], [-7.308, 2.097, 14.135], [-1.369, 2.093, 14.135], [-4.33, 2.121, 15.243], [-0.016, 0.634, 15.402], [-4.334, 5.196, 15.408], [-2.14, 3.692, 16.282], [-6.527, 3.69, 16.282], [-6.504, 0.654, 16.31], [-2.163, 0.655, 16.315], [-4.334, 0.659, 17.113], [-0.013, 5.189, 17.161], [-0.013, 2.183, 17.207], [-7.314, 3.71, 18.524], [-3.021, 5.278, 18.512], [-5.649, 5.281, 18.512], [-1.348, 3.71, 18.525], [-3.028, 2.141, 18.5], [-5.639, 2.141, 18.5], [-0.012, 2.223, 19.869], [-0.013, 5.227, 19.842], [-4.332, 0.646, 19.87], [-2.171, 0.671, 20.733], [-6.514, 3.689, 20.764], [-6.494, 0.673, 20.733], [-2.15, 3.69, 20.766], [-0.014, 0.672, 21.592], [-4.332, 5.224, 21.66], [-4.331, 2.21, 21.61]]}, "structure_relaxed_in_r2scan": {"lattice_angstrom": [[0.0, 6.108, 0.0], [-8.638, 0.0, 0.0], [-0.019, 0.809, 38.484]], "species": ["Ga", "Ga", "Ga", "Ga", "Co", "Co", "Co", "Ga", "Ga", "Ga", "Ga", "Ga", "Ga", "Ga", "Ga", "Co", "As", "As", "As", "As", "In", "In", "In", "In", "As", "As", "In", "As", "In", "As", "In", "As", "In", "As", "In", "As", "In", "As", "In", "As", "In", "As", "In", "As", "In", "As", "In", "As", "In", "As", "In", "In", "As", "As", "In", "As", "As", "In", "As", "In", "In", "As", "Ga", "Ga", "Co", "Co", "Ga", "Ga", "Ga", "Co", "Ga", "Ga", "Ga", "Ga", "Ga", "Co", "Ga", "Ga", "Co", "Ga", "Ga", "Co", "Ga", "Ga", "Ga", "Ga", "Co", "Ga", "Ga", "Ga", "Ga", "Co", "Ga", "Ga"], "cartesian_positions_angstrom": [[-7.276, 4.461, -15.527], [-1.353, 4.463, -15.527], [-1.38, 1.216, -15.358], [-7.246, 1.215, -15.358], [-5.645, 2.851, -15.492], [-2.982, 2.851, -15.492], [0.005, 5.857, -14.153], [-4.313, 1.185, -14.269], [-4.313, 4.496, -14.173], [-6.314, 2.947, -13.198], [-2.313, 2.947, -13.198], [-6.575, 5.585, -13.021], [-2.052, 5.585, -13.02], [0.005, 1.392, -12.452], [0.005, 4.05, -12.407], [-4.314, 6.006, -12.256], [-2.592, 1.335, -11.392], [-6.036, 1.335, -11.392], [-4.314, 4.758, -9.972], [0.004, 4.393, -9.863], [-6.333, 3.151, -9.433], [-2.296, 3.151, -9.433], [-4.316, 6.034, -7.646], [0.003, 6.064, -7.678], [-6.46, 1.45, -7.462], [-2.173, 1.45, -7.462], [-2.16, 3.054, -5.399], [-4.319, 4.581, -5.399], [-6.478, 3.054, -5.399], [0.0, 4.581, -5.399], [0.0, 0.0, -3.239], [-2.16, 1.527, -3.239], [-4.319, 0.0, -3.239], [-6.478, 1.527, -3.239], [-6.478, 3.054, -1.08], [0.0, 4.581, -1.08], [-2.16, 3.054, -1.08], [-4.319, 4.581, -1.08], [-4.319, 0.0, 1.08], [-6.478, 1.527, 1.08], [0.0, 0.0, 1.08], [-2.16, 1.527, 1.08], [-2.16, 3.054, 3.239], [-4.319, 4.581, 3.239], [-6.478, 3.054, 3.239], [0.0, 4.581, 3.239], [0.0, 0.0, 5.399], [-2.16, 1.527, 5.399], [-4.319, 0.0, 5.399], [-6.478, 1.527, 5.399], [-2.216, 3.093, 7.521], [-6.429, 3.094, 7.521], [-0.004, 4.558, 7.537], [-4.322, 4.66, 7.654], [-0.006, 0.11, 9.59], [-6.433, 1.511, 9.642], [-2.216, 1.513, 9.645], [-4.324, 6.049, 9.978], [-0.007, 4.719, 11.688], [-6.564, 3.04, 11.728], [-2.092, 3.045, 11.729], [-4.331, 4.524, 12.257], [-1.348, 5.333, 14.028], [-7.317, 5.332, 14.025], [-2.999, 3.751, 14.119], [-5.664, 3.751, 14.12], [-7.336, 2.084, 14.124], [-1.329, 2.083, 14.124], [-4.331, 2.099, 15.201], [-0.013, 0.612, 15.411], [-4.332, 5.158, 15.411], [-2.072, 3.674, 16.273], [-6.591, 3.674, 16.272], [-6.504, 0.69, 16.328], [-2.159, 0.691, 16.331], [-4.332, 0.636, 17.093], [-0.013, 5.23, 17.229], [-0.012, 2.093, 17.29], [-7.323, 3.68, 18.533], [-3.04, 5.225, 18.488], [-5.626, 5.226, 18.488], [-1.342, 3.68, 18.534], [-3.061, 2.166, 18.498], [-5.604, 2.166, 18.498], [-0.013, 2.219, 19.917], [-0.013, 5.224, 19.85], [-4.332, 0.618, 19.872], [-2.155, 0.657, 20.686], [-6.538, 3.689, 20.787], [-6.51, 0.658, 20.686], [-2.126, 3.689, 20.787], [-0.014, 0.649, 21.643], [-4.332, 5.219, 21.671], [-4.332, 2.214, 21.58]]}}], "notes_on_the_results": {"notes": ["at electron barriers under 0.11 eV the Fermi level is inside r²SCAN's own conduction band, whose electrons may hold the barrier up", "in 1 of its 4 cells the two crystals have mixed, so the interface isn't abrupt: the barrier there is that of the mixed layer found, and not of the contact's own crystal and face, and the interface energy includes the heat of that reaction, as far as this thin cell and short search let it go", "the search could add or remove atoms at the chemical potentials given, as if from a reservoir, and the interface energy includes what that gained; had the two crystals been their only source, with pure elements left over, the same cells would give 0.89 J/m², or less if those elements reacted in turn"]}, "run_times": ["structure search with the learned potential PET-MAD, 5 runs (94 to 178 atoms): 491 to 1,150 s each on 16 vCPUs (AMD EPYC).", "r²SCAN relaxation in our DFT code, 4 runs (94 to 148 atoms): 175 to 197 s each on 16 vCPUs (AMD EPYC).", "r²SCAN single point in our DFT code (100 atoms): 508 s on 16 vCPUs (AMD EPYC).", "r²SCAN single point in our DFT code, 3 runs (94 to 148 atoms): 165 to 244 s each on 16 vCPUs (Intel Xeon)."]}